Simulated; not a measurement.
{"formula": "C8H10Br2", "space_group": "C2/c", "property": "orbital make-up of the electronic states", "method": {"name": "r²SCAN+rVV10, with Löwdin's projections of the states", "program": "our DFT code", "known_error": "In our tests on 61 crystals, our DFT code and VASP agreed within 0.05 eV on a centre and 1 point on a share nine times in ten, but another choice of orbitals often changes a share by 10 to 60% of itself, and typically moves a centre by 0.1 eV, or by 0.3 for an early metal's d and 0.7 for a metal's p."}, "notes": ["Our DFT code projects the states on free atoms' orbitals, made orthogonal by Löwdin's method, and our own script averages over energy, so counts and shares are approximate.", "A shell's centre is the mean energy of the middle 80% of its filled states, over all its element's atoms, and its marks are the means around their 10% and 90% points. Its count includes its share of the bonds, so a formally empty shell has one too.", "Energies are from the valence-band top, and states are counted down to −12 eV, or −17 for C 2p and Br 4p. A shell may have gaps between its marks, so its centre is a mean and needn't be a level. Weight in a distant band can pull a mark far out, and the centre too.", "The shares of the highest filled and the lowest empty state are means over any states that are degenerate with them. Those within 0.3 eV can differ, since a flatter band nearby can outweigh that state.", "The rest of the states lies in shells that aren't named, such as most elements' outer s, or in no orbital, as between the atoms.", "These states are calculated without spin–orbit coupling, which would split Br 4p.", "The remaining notes are on the crystal's structure and ground state.", "In a crystal of molecules, the gap in r²SCAN+rVV10 was typically 35 to 45% narrower than by G₀W₀ in our tests."], "structure": {"cell": {"a": 18.953, "b": 4.45, "c": 12.463, "beta": 128.63}, "sites": [["C", "8f", 0.0093, 0.1944, 0.1233], ["C", "8f", 0.0661, -0.0004, 0.9061], ["C", "8f", 0.088, 0.2562, 0.2444], ["C", "8f", 0.1289, 0.163, 0.3873], ["H", "8f", 0.0041, 0.2942, 0.4671], ["H", "8f", 0.0413, 0.2086, 0.8479], ["H", "8f", 0.1078, 0.0641, 1.0144], ["H", "8f", 0.1566, 0.3626, 0.4534], ["H", "8f", 0.1872, 0.0188, 0.4257], ["Br", "8f", 0.1713, 0.5057, 0.2428]], "relaxed_in": "r²SCAN+rVV10", "starting_structure": "a measured one from the Crystallography Open Database"}, "values": {"filled_shells": {"C 2p": {"electrons_per_atom": 3.2, "centre_eV": null, "lower_mark_eV": null, "upper_mark_eV": -1.3}, "H 1s": {"electrons_per_atom": 0.7, "centre_eV": -5.01, "lower_mark_eV": -9.4, "upper_mark_eV": -2.1}, "Br 4p": {"electrons_per_atom": 5.1, "centre_eV": -2.21, "lower_mark_eV": -5.5, "upper_mark_eV": -0.7}}, "shares_within_0.3_eV_of_the_valence_band_top_percent": {"C 2p": 62, "Br 4p": 32, "H 1s": 5, "the rest": 1}, "shares_within_0.3_eV_of_the_conduction_band_bottom_percent": {"C 2p": 59, "Br 4p": 15, "H 1s": 10, "the rest": 17}, "shares_of_the_highest_filled_state_percent": {"C 2p": 62, "Br 4p": 32, "H 1s": 5, "the rest": 1}, "shares_of_the_lowest_empty_state_percent": {"C 2p": 62, "Br 4p": 12, "H 1s": 10, "the rest": 16}}, "ground_state": {"method": "r²SCAN+rVV10", "program": "our DFT code", "energy_above_hull_meV_per_atom": 158, "magnetic_order": "none"}, "notes_on_the_results": {"notes": ["Part of C 2p lies far down, among the s bands, which pull its lower mark down to −11.3 eV, and can pull its centre too, which comes out at −5.15 eV, so neither is given as a value.", "The remaining notes are on the crystal's structure and ground state.", "Its volume ends 8% smaller than in the measured structure from which it began. The calculation leaves out thermal and zero-point expansion."]}, "run_times": {"this_property": ["Our DFT code, r²SCAN+rVV10 single point with density of states (40 atoms, 6×6×6 k-mesh, 13×13×13 k-mesh for the density of states): 2.3 min on 16 vCPUs (AMD EPYC)."]}}